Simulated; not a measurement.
{"formula": "Hf2Ti3Si4", "space_group": "P2_1/c", "property": "Bader charges", "method": {"name": "r²SCAN, with Bader's analysis of the density", "program": "our DFT code", "known_error": "In our tests on over 100 crystals, our DFT code's and VASP's mean charges of an element differed by 0.01 e in the median, and by about 0.3 e at most, in perchlorates, where our DFT code's match a calculation with all the electrons."}, "notes": ["A Bader charge is not an oxidation state: in a salt it's usually smaller, and in an alloy it also counts how the atoms share the space.", "Our own script averages the atoms' charges, and gives any maximum of the density on a bond between two like atoms of a non-metal or metalloid to those atoms.", "Electrons between the atoms, as in an electride, count as an atom's unless the density has a maximum there.", "The values leave out spin–orbit coupling."], "values": {"mean_charges_e": {"Hf": 1.42, "Ti": 1.2, "Si": -1.61}, "mean_basin_volumes_Å3": {"Hf": 14.7, "Ti": 10.5, "Si": 20.5}}, "structure": {"cell": {"a": 6.78, "b": 6.775, "c": 6.593, "beta": 109.1}, "sites": [["Hf", "4e", 0.309, 0.1721, 0.4355], ["Ti", "2a", 0, 0, 0], ["Ti", "4e", 0.249, 0.6783, 0.2545], ["Si", "4e", 0.0084, 0.1256, 0.6307], ["Si", "4e", 0.4219, 0.5346, 0.6416]], "relaxed_in": "r²SCAN", "starting_structure": "a calculated one from the Alexandria database"}, "ground_state": {"method": "r²SCAN", "program": "our DFT code", "energy_above_hull_meV_per_atom": 0, "magnetic_order": "none"}, "run_times": {"this_property": ["Our DFT code, r²SCAN single point with Bader charges (18 atoms, 336 k-points): 34 s on 16 vCPUs (AMD EPYC)."]}}